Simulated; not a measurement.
{"formula": "Cu3V4Se8", "space_group": "Cm", "property": "band gap", "method": {"name": "HSE06, without phonons or spin–orbit coupling", "program": "dft", "known_error": "In our tests HSE06 left no gap in two magnets that are measured to have one of about 1 eV or more."}, "notes": ["The calculation keeps the crystal's symmetry, so it could miss a gap that needs orbitals or charges to order, or atoms to pair.", "The remaining notes are on the crystal's structure and ground state.", "Without a U, r²SCAN can turn an insulating sulfide or selenide with moments into a metal, as r²SCAN did GaV₄S₈ in our tests, though most such metals had no gap in HSE06 either.", "r²SCAN can give a metal moments that are too large, or that the real one lacks, and can choose the wrong order."], "structure": {"cell": {"a": 12.599, "b": 7.428, "c": 7.586, "beta": 123.94}, "sites": [["Cu", "2a", 0, 0, 0], ["Cu", "4b", 0.2464, 0.2352, 0.9895], ["V", "2a", 0.3761, 0, 0.58], ["V", "2a", 0.8311, 0, 0.565], ["V", "4b", 0.1085, 0.2745, 0.5653], ["Se", "2a", 0.0919, 0, 0.788], ["Se", "2a", 0.1275, 0, 0.3736], ["Se", "2a", 0.5983, 0, 0.3151], ["Se", "2a", 0.6113, 0, 0.8316], ["Se", "4b", 0.3549, 0.2468, 0.8085], ["Se", "4b", 0.3661, 0.2551, 0.3577]], "relaxed_in": "r²SCAN", "starting_structure": "a guess, made by putting other elements into another crystal's structure, and relaxing or resizing it with learned potentials"}, "values": {"band_gap_eV": 0.0}, "ground_state": {"method": "r²SCAN", "program": "dft", "energy_above_hull_meV_per_atom": 72, "band_gap_eV": 0.0, "magnetic_order": "ferromagnetic"}, "notes_on_the_results": {"notes": ["The valence and conduction bands overlap, by at least 0.34 eV.", "It isn't counted as a half-metal in HSE06: the minority spin has a gap of 1.39 eV, but the Fermi level lies at or beyond its lower edge."]}, "run_times": {"this_property": ["HSE06 single point with band energies (15 atoms, 60 k-points, bands at 9 k-points, spin-polarised): 7.2 min on 16 vCPUs (Intel Xeon).", "HSE06 single point with band energies (15 atoms, 60 k-points, bands at 9 k-points, spin-polarised): 4.2 min on 32 vCPUs (Intel Xeon).", "PBEsol+U single point, 6 runs (15 atoms, 2×2×2 k-mesh, spin-polarised): 15 to 27 s each on 4 vCPUs (Intel Xeon), summing to 2.0 min.", "PBEsol+U search for the lowest filling of the orbitals (15 atoms, 2×2×2 k-mesh, spin-polarised, light settings): 2.9 min on 4 vCPUs (Intel Xeon).", "Together these used 4.5 vCPU-hours."]}}